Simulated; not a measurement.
{"material": "amorphous Al₀.₉Ba₀.₁O₁.₄₅ on GaSb", "family": "amorphous insulators on silicon, germanium and other cubic channels", "design": {"channel": "GaSb", "host": "Al", "guest": "Ba", "share": 0.1, "nitrogen": 0}, "what": "one periodic stack of amorphous Al₀.₉Ba₀.₁O₁.₄₅ and GaSb(001), with two interfaces", "formula": "Al66Ba7Ga48O118Sb40", "method": "A stack is periodic, with two abrupt interfaces on GaSb(001), and has no native oxide, interlayer, hydrogen or fixed charge. Both of the channel's faces end in Ga. The insulator has just enough extra anions to take the electrons of the faces' cut bonds. The insulator was melted and quenched between the faces by the learned potential PET-MAD, with every mass set to 25 u, under restraints that keep the channel whole, its back bonds free of anions, the anions apart and the film unpolarised. Then r²SCAN relaxed it for up to about eight steps at one k-point, with the channel's inner planes held, and lined up the two sides by the potentials at their atoms. The insulator's edges are medians over 6 cells of the glass alone, which PET-MAD quenched and r²SCAN relaxed. They are from PBE0 with 1/ε∞ of exact exchange, in one snapshot of PET-MAD's zero-point and 300 K vibrations. The channel's edges are HSE06's at r²SCAN's lattice, with the valence edge raised as spin–orbit coupling raises r²SCAN's. The code is our DFT code, but for the channel's lattice and spin–orbit shift and the glass's ε∞, which are VASP's.", "check_against_measurements": {"summary": "This method failed its check, against internal photoemission from one group on 12 channels and photoemission from seven groups on silicon. Between channels, a change in the insulator's conduction edge over the channel's valence edge was 0.68 eV off (root mean square), where 0.5 was allowed and predicting no change gives 0.70. A change of insulator was 0.69 eV off for electrons, against 0.64, and 0.87 for holes, against 0.92. Without silica, both were about twice as far off as predicting no change. Against internal photoemission, the conduction edges of insulators other than silica lay 0.5 eV too low on silicon, on average, and 0.5 eV too high on germanium. Barriers for holes were 0.7 eV too high on average, and Al₂O₃'s and HfO₂'s on silicon 0.9 to 2.3 eV too high. Nine of the alloy channels weren't compared, SiGe among them. The channel's gap, which the barrier for electrons subtracts, is unchecked, as are the density, the permittivity and the bonds.", "properties": {}}, "caveats": ["The potential feels no long-range field, and it sets where the ions near the interface end up, and so the interface's dipole. Melting eight pairs again in r²SCAN moved their mean barriers by up to 0.7 eV, and the standard errors leave that out.", "A stack has a gap if r²SCAN gives it over 0.3 eV at its one k-point. The others are averaged in, and the mean is unsound if they are the majority.", "By our own rule, a cell is partly crystallised if its cations' strongest Bragg peak is over half a perfect crystal's. Glassy ones have 0.15 to 0.4 of it, and some lie between.", "The hybrid's gaps of these glasses can miss those of real films by about 2 eV either way. Silica's is 9.9 eV against a measured 8.9 (Afanas'ev and Stesmans, 2000)."], "against_photoemission": "This very pair wasn't compared. In the check's Al₂O₃ on GaSb, the insulator's conduction edge over the channel's valence edge is within 0.1 eV of one group's measured value, and the barrier for holes is 1.14 eV above what follows from that group's gap of the insulator. This design may miss by another amount.", "this_stack": {"electron_barrier_ev": 2.988, "hole_barrier_ev": 3.676, "r2scan_gap_at_one_k_point_ev": 0.068}, "mean_of_all_stacks": {"electron_barrier_ev": 2.373, "hole_barrier_ev": 4.291, "percent_with_a_gap": 90.0}, "partly_crystallised": false, "strongest_bragg_peak_of_the_cations": 0.135, "mean_atom_of_the_channel_faces": {"bonds_to_insulator_anions": 1.938, "bonds_to_insulator_cations": 0.125, "bonds_along_the_face": 0.125, "share_with_under_four_bonds": 0.062}, "largest_force_left_ev_angstrom": 0.322, "quench_ps": 13.8, "structure_from_learned_potential": {"lattice_angstrom": [[12.272, 0.0, 0.0], [0.0, 12.272, 0.0], [0.0, 0.0, 33.647]], "sites_fractional": [["Ga", 0.0379, 0.0585, 0.464], ["Ga", 0.2451, 0.2427, 0.4606], ["Ga", 0.9779, 0.4897, 0.4516], ["Ga", 0.279, 0.7793, 0.4706], ["Ga", 0.4691, 0.9602, 0.4508], ["Ga", 0.792, 0.2636, 0.4582], ["Ga", 0.5398, 0.5412, 0.4444], ["Ga", 0.7452, 0.7481, 0.453], ["Sb", 0.1313, 0.3789, 0.4135], ["Sb", 0.3691, 0.1221, 0.4115], ["Sb", 0.1302, 0.8846, 0.4214], ["Sb", 0.3688, 0.6372, 0.4136], ["Sb", 0.6386, 0.3699, 0.4124], ["Sb", 0.8915, 0.1286, 0.4099], ["Sb", 0.6265, 0.8756, 0.4075], ["Sb", 0.8705, 0.6257, 0.4063], ["Ga", 0.0087, 0.2581, 0.3648], ["Ga", 0.2452, 0.9976, 0.3662], ["Ga", 0.0073, 0.7556, 0.3676], ["Ga", 0.2524, 0.5032, 0.3665], ["Ga", 0.5012, 0.2485, 0.3669], ["Ga", 0.7543, 0.0046, 0.3652], ["Ga", 0.4984, 0.7501, 0.3643], ["Ga", 0.7486, 0.4975, 0.363], ["Sb", 0.125, 0.125, 0.3191], ["Sb", 0.375, 0.375, 0.3191], ["Sb", 0.125, 0.625, 0.3191], ["Sb", 0.375, 0.875, 0.3191], ["Sb", 0.625, 0.125, 0.3191], ["Sb", 0.875, 0.375, 0.3191], ["Sb", 0.625, 0.625, 0.3191], ["Sb", 0.875, 0.875, 0.3191], ["Ga", 0.0, 0.0, 0.2735], ["Ga", 0.25, 0.25, 0.2735], ["Ga", 0.0, 0.5, 0.2735], ["Ga", 0.25, 0.75, 0.2735], ["Ga", 0.5, 0.0, 0.2735], ["Ga", 0.75, 0.25, 0.2735], ["Ga", 0.5, 0.5, 0.2735], ["Ga", 0.75, 0.75, 0.2735], ["Sb", 0.125, 0.375, 0.228], ["Sb", 0.375, 0.125, 0.228], ["Sb", 0.125, 0.875, 0.228], ["Sb", 0.375, 0.625, 0.228], ["Sb", 0.625, 0.375, 0.228], ["Sb", 0.875, 0.125, 0.228], ["Sb", 0.625, 0.875, 0.228], ["Sb", 0.875, 0.625, 0.228], ["Ga", 0.0, 0.25, 0.1824], ["Ga", 0.25, 0.0, 0.1824], ["Ga", 0.0, 0.75, 0.1824], ["Ga", 0.25, 0.5, 0.1824], ["Ga", 0.5, 0.25, 0.1824], ["Ga", 0.75, 0.0, 0.1824], ["Ga", 0.5, 0.75, 0.1824], ["Ga", 0.75, 0.5, 0.1824], ["Sb", 0.125, 0.125, 0.1368], ["Sb", 0.375, 0.375, 0.1368], ["Sb", 0.125, 0.625, 0.1368], ["Sb", 0.375, 0.875, 0.1368], ["Sb", 0.625, 0.125, 0.1368], ["Sb", 0.875, 0.375, 0.1368], ["Sb", 0.625, 0.625, 0.1368], ["Sb", 0.875, 0.875, 0.1368], ["Ga", 0.9992, 0.9998, 0.0914], ["Ga", 0.2532, 0.2451, 0.0904], ["Ga", 0.0085, 0.4955, 0.0894], ["Ga", 0.2544, 0.7418, 0.0907], ["Ga", 0.5, 0.0057, 0.092], ["Ga", 0.7502, 0.2413, 0.0898], ["Ga", 0.5037, 0.4993, 0.0903], ["Ga", 0.7626, 0.7359, 0.0921], ["Sb", 0.1288, 0.3635, 0.0434], ["Sb", 0.3952, 0.1419, 0.0455], ["Sb", 0.1254, 0.8698, 0.0493], ["Sb", 0.373, 0.6122, 0.0424], ["Sb", 0.614, 0.3606, 0.0465], ["Sb", 0.8685, 0.1085, 0.0437], ["Sb", 0.6267, 0.8649, 0.054], ["Sb", 0.88, 0.6115, 0.0433], ["Ga", 0.9865, 0.2425, 0.9995], ["Ga", 0.285, 0.9811, 0.0169], ["Ga", 0.991, 0.761, 0.0012], ["Ga", 0.2837, 0.4492, 0.9947], ["Ga", 0.4557, 0.3304, 0.986], ["Ga", 0.7641, 0.9444, 0.0027], ["Ga", 0.4912, 0.7637, 0.0068], ["Ga", 0.7795, 0.4334, 0.0062], ["Al", 0.1228, 0.1357, 0.6782], ["O", 0.0843, 0.3604, 0.6932], ["O", 0.8952, 0.376, 0.4758], ["O", 0.5171, 0.0437, 0.4922], ["O", 0.7581, 0.2553, 0.8276], ["O", 0.5813, 0.9071, 0.7073], ["O", 0.9197, 0.6399, 0.8443], ["O", 0.3698, 0.1555, 0.5573], ["Ba", 0.9998, 0.2612, 0.8892], ["O", 0.0612, 0.1666, 0.961], ["O", 0.4143, 0.8444, 0.4856], ["O", 0.4219, 0.4012, 0.5644], ["O", 0.2697, 0.8287, 0.9215], ["O", 0.2679, 0.7639, 0.7474], ["O", 0.265, 0.1813, 0.8323], ["O", 0.9903, 0.9229, 0.7483], ["O", 0.1263, 0.2148, 0.6348], ["O", 0.258, 0.0185, 0.9634], ["Al", 0.8898, 0.6446, 0.5225], ["Al", 0.8569, 0.9598, 0.7848], ["O", 0.8658, 0.8471, 0.8913], ["Al", 0.4772, 0.4998, 0.876], ["O", 0.0084, 0.1681, 0.7129], ["Al", 0.2303, 0.4809, 0.897], ["Al", 0.476, 0.8282, 0.5355], ["O", 0.4891, 0.4573, 0.6465], ["O", 0.7214, 0.945, 0.9502], ["O", 0.0038, 0.5997, 0.4919], ["O", 0.3717, 0.8623, 0.5669], ["O", 0.7738, 0.4021, 0.6176], ["O", 0.3856, 0.9902, 0.8539], ["O", 0.7891, 0.1903, 0.5794], ["O", 0.874, 0.3337, 0.9858], ["Al", 0.0165, 0.5498, 0.5894], ["O", 0.3211, 0.3355, 0.4975], ["O", 0.82, 0.0104, 0.6913], ["Al", 0.1305, 0.0554, 0.9392], ["Al", 0.2206, 0.5973, 0.634], ["O", 0.3985, 0.1739, 0.9006], ["O", 0.5047, 0.7797, 0.8097], ["Al", 0.3641, 0.3925, 0.6557], ["Al", 0.3905, 0.7344, 0.6377], ["Al", 0.8954, 0.3548, 0.5289], ["O", 0.8919, 0.3051, 0.7536], ["Al", 0.4851, 0.1429, 0.5288], ["O", 0.2388, 0.4508, 0.6372], ["O", 0.5824, 0.115, 0.7963], ["Al", 0.9375, 0.3171, 0.7029], ["O", 0.636, 0.9219, 0.6304], ["O", 0.0987, 0.1007, 0.7781], ["Al", 0.9572, 0.0217, 0.7101], ["O", 0.5401, 0.6971, 0.5466], ["Al", 0.0736, 0.876, 0.6415], ["Al", 0.2495, 0.0392, 0.85], ["Al", 0.8604, 0.1268, 0.5397], ["O", 0.4498, 0.1855, 0.7348], ["O", 0.5359, 0.7199, 0.6338], ["O", 0.1408, 0.8018, 0.6782], ["Al", 0.6719, 0.2455, 0.5455], ["Al", 0.0793, 0.5761, 0.9408], ["O", 0.2936, 0.688, 0.6002], ["Al", 0.818, 0.6011, 0.8068], ["Al", 0.1913, 0.4065, 0.7258], ["O", 0.9541, 0.5304, 0.9528], ["O", 0.166, 0.0727, 0.89], ["O", 0.0937, 0.7692, 0.8764], ["O", 0.8717, 0.0881, 0.7638], ["O", 0.7965, 0.9747, 0.555], ["O", 0.0068, 0.4194, 0.6189], ["Al", 0.2691, 0.7764, 0.6963], ["O", 0.8297, 0.6508, 0.7588], ["Al", 0.4539, 0.3785, 0.513], ["O", 0.8815, 0.453, 0.6931], ["Ba", 0.9947, 0.6653, 0.7046], ["O", 0.7784, 0.4598, 0.8105], ["O", 0.6159, 0.3806, 0.876], ["O", 0.1353, 0.5303, 0.5579], ["Al", 0.7186, 0.7337, 0.7434], ["O", 0.0316, 0.2626, 0.812], ["O", 0.2053, 0.3427, 0.8894], ["O", 0.658, 0.1713, 0.6495], ["O", 0.7381, 0.7603, 0.5926], ["O", 0.9421, 0.818, 0.6378], ["Al", 0.5353, 0.4211, 0.5992], ["O", 0.6245, 0.801, 0.8872], ["O", 0.15, 0.648, 0.8095], ["Al", 0.597, 0.7269, 0.8453], ["O", 0.962, 0.9397, 0.8219], ["O", 0.3118, 0.6478, 0.6716], ["O", 0.3721, 0.848, 0.6684], ["O", 0.6247, 0.5343, 0.5844], ["O", 0.9507, 0.0182, 0.5093], ["Al", 0.0791, 0.9624, 0.7897], ["O", 0.5927, 0.1389, 0.8768], ["Al", 0.679, 0.1276, 0.8334], ["Al", 0.2433, 0.8023, 0.5715], ["O", 0.2053, 0.5048, 0.9515], ["Al", 0.8845, 0.4587, 0.6423], ["Al", 0.1215, 0.3568, 0.6396], ["O", 0.7243, 0.5139, 0.9642], ["O", 0.2511, 0.1319, 0.6999], ["O", 0.6324, 0.6516, 0.4686], ["O", 0.7503, 0.3702, 0.5368], ["Al", 0.3146, 0.2641, 0.8734], ["Al", 0.8197, 0.7213, 0.8734], ["Al", 0.3206, 0.2325, 0.7253], ["Al", 0.1621, 0.2185, 0.7986], ["Al", 0.64, 0.6175, 0.9392], ["O", 0.9014, 0.0493, 0.9044], ["O", 0.5297, 0.5574, 0.9196], ["O", 0.8621, 0.5878, 0.621], ["O", 0.6688, 0.1092, 0.7245], ["Al", 0.6146, 0.6788, 0.5923], ["O", 0.4237, 0.3582, 0.8715], ["O", 0.3387, 0.5521, 0.8789], ["O", 0.0806, 0.7138, 0.9586], ["Al", 0.8773, 0.972, 0.8625], ["O", 0.6544, 0.3204, 0.7535], ["Al", 0.8454, 0.9155, 0.5086], ["Al", 0.8793, 0.726, 0.6075], ["O", 0.1508, 0.1423, 0.4838], ["O", 0.2036, 0.9435, 0.8142], ["Al", 0.3424, 0.2804, 0.5807], ["O", 0.0537, 0.9293, 0.9404], ["Al", 0.0649, 0.6509, 0.8503], ["O", 0.9603, 0.6873, 0.565], ["Al", 0.6097, 0.8689, 0.9313], ["Al", 0.7339, 0.261, 0.62], ["Al", 0.5823, 0.1939, 0.7533], ["Ba", 0.4235, 0.9517, 0.7725], ["O", 0.7346, 0.9543, 0.4801], ["O", 0.8889, 0.8649, 0.9833], ["O", 0.3771, 0.2695, 0.63], ["O", 0.7543, 0.5941, 0.5324], ["Ba", 0.6491, 0.4969, 0.7029], ["O", 0.3215, 0.3673, 0.704], ["O", 0.7703, 0.0123, 0.831], ["Al", 0.3542, 0.9179, 0.9454], ["O", 0.5372, 0.5926, 0.8386], ["O", 0.5998, 0.8967, 0.5449], ["Ba", 0.4736, 0.0706, 0.6473], ["Ba", 0.3103, 0.7502, 0.8508], ["O", 0.1046, 0.5544, 0.8888], ["O", 0.389, 0.8739, 0.9945], ["O", 0.2221, 0.521, 0.4916], ["Al", 0.7564, 0.1423, 0.6842], ["Al", 0.5296, 0.275, 0.8959], ["Al", 0.7739, 0.333, 0.7814], ["O", 0.2218, 0.2949, 0.7602], ["Al", 0.6142, 0.8198, 0.6667], ["O", 0.734, 0.7032, 0.8308], ["O", 0.842, 0.4126, 0.8912], ["Al", 0.1367, 0.614, 0.5147], ["O", 0.8429, 0.2485, 0.6693], ["Al", 0.222, 0.4266, 0.5312], ["Al", 0.615, 0.6004, 0.5176], ["O", 0.6098, 0.3039, 0.5905], ["O", 0.1474, 0.8859, 0.5954], ["Ba", 0.1344, 0.1155, 0.5646], ["O", 0.7555, 0.878, 0.7589], ["O", 0.7094, 0.7344, 0.6909], ["O", 0.9618, 0.2308, 0.5369], ["O", 0.3691, 0.5904, 0.7816], ["Al", 0.7431, 0.3827, 0.8564], ["Al", 0.9021, 0.9299, 0.9347], ["O", 0.0539, 0.0072, 0.6682], ["O", 0.5399, 0.2846, 0.9479], ["O", 0.5887, 0.7466, 0.9632], ["O", 0.6054, 0.6471, 0.7559], ["O", 0.9158, 0.482, 0.5537], ["O", 0.1687, 0.5406, 0.7367], ["O", 0.7578, 0.177, 0.5033], ["Al", 0.7028, 0.9691, 0.722], ["Al", 0.6472, 0.0115, 0.5157], ["Al", 0.834, 0.5111, 0.9279], ["Al", 0.6969, 0.9031, 0.5851], ["Al", 0.2387, 0.632, 0.7682], ["Al", 0.4953, 0.6415, 0.7891], ["O", 0.7683, 0.6362, 0.9106], ["O", 0.6076, 0.1087, 0.5531], ["O", 0.8461, 0.7729, 0.4979], ["O", 0.2053, 0.7438, 0.5203], ["O", 0.5234, 0.4978, 0.4993], ["Al", 0.9736, 0.1872, 0.7698], ["O", 0.4863, 0.9536, 0.9258], ["Al", 0.1277, 0.8146, 0.9226], ["O", 0.0826, 0.6163, 0.6306], ["Al", 0.767, 0.4829, 0.5711], ["Al", 0.4721, 0.0585, 0.8867], ["O", 0.542, 0.2686, 0.5121], ["O", 0.2111, 0.3219, 0.5663]]}, "structure_after_r2scan": {"lattice_angstrom": [[12.272, 0.0, 0.0], [0.0, 12.272, 0.0], [0.0, 0.0, 33.647]], "sites_fractional": [["Ga", 0.0261, 0.0595, 0.4628], ["Ga", 0.2319, 0.245, 0.4597], ["Ga", 0.9658, 0.491, 0.4512], ["Ga", 0.2696, 0.7819, 0.4685], ["Ga", 0.4591, 0.9664, 0.4486], ["Ga", 0.779, 0.2661, 0.4576], ["Ga", 0.5286, 0.541, 0.4432], ["Ga", 0.7341, 0.7438, 0.4499], ["Sb", 0.1217, 0.3825, 0.4132], ["Sb", 0.359, 0.1257, 0.4102], ["Sb", 0.1228, 0.8871, 0.4203], ["Sb", 0.3622, 0.6396, 0.4123], ["Sb", 0.6294, 0.3717, 0.4119], ["Sb", 0.8831, 0.1333, 0.4095], ["Sb", 0.6211, 0.8806, 0.408], ["Sb", 0.8638, 0.6254, 0.4043], ["Ga", 0.0062, 0.257, 0.3646], ["Ga", 0.2415, 0.9954, 0.3654], ["Ga", 0.0057, 0.7553, 0.3675], ["Ga", 0.2495, 0.5018, 0.3664], ["Ga", 0.498, 0.2466, 0.3665], ["Ga", 0.7534, 0.0044, 0.3654], ["Ga", 0.4983, 0.7505, 0.3645], ["Ga", 0.7442, 0.4929, 0.3623], ["Sb", 0.125, 0.125, 0.3191], ["Sb", 0.375, 0.375, 0.3191], ["Sb", 0.125, 0.625, 0.3191], ["Sb", 0.375, 0.875, 0.3191], ["Sb", 0.625, 0.125, 0.3191], ["Sb", 0.875, 0.375, 0.3191], ["Sb", 0.625, 0.625, 0.3191], ["Sb", 0.875, 0.875, 0.3191], ["Ga", 0.0, 0.0, 0.2735], ["Ga", 0.25, 0.25, 0.2735], ["Ga", 0.0, 0.5, 0.2735], ["Ga", 0.25, 0.75, 0.2735], ["Ga", 0.5, 0.0, 0.2735], ["Ga", 0.75, 0.25, 0.2735], ["Ga", 0.5, 0.5, 0.2735], ["Ga", 0.75, 0.75, 0.2735], ["Sb", 0.125, 0.375, 0.228], ["Sb", 0.375, 0.125, 0.228], ["Sb", 0.125, 0.875, 0.228], ["Sb", 0.375, 0.625, 0.228], ["Sb", 0.625, 0.375, 0.228], ["Sb", 0.875, 0.125, 0.228], ["Sb", 0.625, 0.875, 0.228], ["Sb", 0.875, 0.625, 0.228], ["Ga", 0.0, 0.25, 0.1824], ["Ga", 0.25, 0.0, 0.1824], ["Ga", 0.0, 0.75, 0.1824], ["Ga", 0.25, 0.5, 0.1824], ["Ga", 0.5, 0.25, 0.1824], ["Ga", 0.75, 0.0, 0.1824], ["Ga", 0.5, 0.75, 0.1824], ["Ga", 0.75, 0.5, 0.1824], ["Sb", 0.125, 0.125, 0.1368], ["Sb", 0.375, 0.375, 0.1368], ["Sb", 0.125, 0.625, 0.1368], ["Sb", 0.375, 0.875, 0.1368], ["Sb", 0.625, 0.125, 0.1368], ["Sb", 0.875, 0.375, 0.1368], ["Sb", 0.625, 0.625, 0.1368], ["Sb", 0.875, 0.875, 0.1368], ["Ga", 0.9976, 0.002, 0.0914], ["Ga", 0.2577, 0.2437, 0.0899], ["Ga", 0.0131, 0.4918, 0.0888], ["Ga", 0.2519, 0.7454, 0.0909], ["Ga", 0.503, 0.0016, 0.0931], ["Ga", 0.7513, 0.2425, 0.0902], ["Ga", 0.5018, 0.497, 0.0899], ["Ga", 0.7623, 0.7348, 0.0922], ["Sb", 0.1349, 0.3616, 0.0406], ["Sb", 0.4074, 0.1436, 0.0463], ["Sb", 0.1267, 0.8762, 0.0482], ["Sb", 0.3695, 0.6163, 0.0427], ["Sb", 0.6147, 0.355, 0.0455], ["Sb", 0.8668, 0.1098, 0.0425], ["Sb", 0.6258, 0.8618, 0.0531], ["Sb", 0.8828, 0.612, 0.0432], ["Ga", 0.9853, 0.244, 0.9981], ["Ga", 0.2883, 0.9888, 0.0154], ["Ga", 0.9883, 0.7681, 0.0007], ["Ga", 0.2777, 0.4713, 0.9917], ["Ga", 0.4634, 0.4187, 0.9599], ["Ga", 0.7585, 0.9458, 0.0016], ["Ga", 0.4863, 0.7671, 0.006], ["Ga", 0.7838, 0.4388, 0.0049], ["Al", 0.1031, 0.141, 0.676], ["O", 0.0645, 0.3682, 0.692], ["O", 0.8835, 0.3769, 0.4747], ["O", 0.5031, 0.0536, 0.4895], ["O", 0.7391, 0.2605, 0.8246], ["O", 0.5643, 0.9139, 0.7046], ["O", 0.9031, 0.6445, 0.8429], ["O", 0.3507, 0.1635, 0.5541], ["Ba", 0.9835, 0.2599, 0.888], ["O", 0.0547, 0.1694, 0.9582], ["O", 0.404, 0.8495, 0.4821], ["O", 0.4021, 0.4084, 0.5621], ["O", 0.2599, 0.8311, 0.92], ["O", 0.25, 0.7685, 0.7449], ["O", 0.2485, 0.1831, 0.8293], ["O", 0.9732, 0.9259, 0.7457], ["O", 0.1062, 0.2225, 0.633], ["O", 0.2532, 0.0215, 0.962], ["Al", 0.8746, 0.654, 0.5196], ["Al", 0.8417, 0.9622, 0.7823], ["O", 0.8525, 0.8474, 0.8897], ["Al", 0.465, 0.496, 0.8726], ["O", 0.9896, 0.1738, 0.7104], ["Al", 0.2157, 0.484, 0.8949], ["Al", 0.4634, 0.8367, 0.5324], ["O", 0.468, 0.4655, 0.6433], ["O", 0.711, 0.9439, 0.9496], ["O", 0.9882, 0.6061, 0.4897], ["O", 0.3561, 0.8705, 0.5623], ["O", 0.7533, 0.4102, 0.616], ["O", 0.3733, 0.9927, 0.8505], ["O", 0.7691, 0.1985, 0.5785], ["O", 0.8751, 0.3379, 0.9834], ["Al", 0.0012, 0.5542, 0.5867], ["O", 0.3062, 0.3432, 0.4945], ["O", 0.8009, 0.0171, 0.6886], ["Al", 0.1251, 0.0577, 0.9378], ["Al", 0.2021, 0.6045, 0.6314], ["O", 0.3864, 0.1757, 0.8969], ["O", 0.4911, 0.7853, 0.8079], ["Al", 0.3439, 0.3989, 0.6531], ["Al", 0.374, 0.7387, 0.636], ["Al", 0.8798, 0.358, 0.5281], ["O", 0.8728, 0.3092, 0.7513], ["Al", 0.4679, 0.1492, 0.5271], ["O", 0.2186, 0.4574, 0.6347], ["O", 0.5649, 0.1207, 0.7941], ["Al", 0.9178, 0.3241, 0.7009], ["O", 0.6175, 0.9279, 0.6274], ["O", 0.0809, 0.1039, 0.7752], ["Al", 0.9378, 0.0271, 0.7083], ["O", 0.5269, 0.7061, 0.5433], ["Al", 0.0566, 0.882, 0.6389], ["Al", 0.2369, 0.0409, 0.8472], ["Al", 0.8407, 0.131, 0.5399], ["O", 0.4314, 0.1898, 0.7317], ["O", 0.5193, 0.7263, 0.6312], ["O", 0.1241, 0.8073, 0.6752], ["Al", 0.6536, 0.2534, 0.5442], ["Al", 0.0637, 0.5819, 0.9377], ["O", 0.2776, 0.6953, 0.5979], ["Al", 0.8038, 0.6063, 0.8044], ["Al", 0.1728, 0.4114, 0.7245], ["O", 0.9365, 0.5392, 0.9485], ["O", 0.1585, 0.074, 0.8884], ["O", 0.0815, 0.7722, 0.8754], ["O", 0.8554, 0.0903, 0.7608], ["O", 0.7813, 0.9843, 0.5524], ["O", 0.9878, 0.4269, 0.6177], ["Al", 0.2517, 0.7826, 0.694], ["O", 0.8141, 0.6563, 0.7564], ["Al", 0.4374, 0.3842, 0.5112], ["O", 0.8616, 0.4606, 0.6911], ["Ba", 0.9796, 0.6717, 0.7036], ["O", 0.7618, 0.4652, 0.8079], ["O", 0.595, 0.3914, 0.8712], ["O", 0.1216, 0.5372, 0.5555], ["Al", 0.7015, 0.7374, 0.7412], ["O", 0.0137, 0.2655, 0.8095], ["O", 0.1907, 0.3456, 0.887], ["O", 0.6362, 0.1821, 0.6487], ["O", 0.7219, 0.7687, 0.5891], ["O", 0.9252, 0.8251, 0.6342], ["Al", 0.5165, 0.4303, 0.5963], ["O", 0.621, 0.8044, 0.8851], ["O", 0.1336, 0.6544, 0.8077], ["Al", 0.5844, 0.7345, 0.8431], ["O", 0.9464, 0.9424, 0.8196], ["O", 0.2935, 0.6534, 0.6692], ["O", 0.3555, 0.8532, 0.6662], ["O", 0.6065, 0.5424, 0.5799], ["O", 0.9383, 0.02, 0.5069], ["Al", 0.0631, 0.9651, 0.7871], ["O", 0.5805, 0.1428, 0.8742], ["Al", 0.6642, 0.1309, 0.8303], ["Al", 0.2293, 0.8097, 0.569], ["O", 0.1889, 0.5118, 0.9489], ["Al", 0.8646, 0.4671, 0.6404], ["Al", 0.1014, 0.3639, 0.6388], ["O", 0.7127, 0.5125, 0.9633], ["O", 0.2325, 0.1366, 0.6969], ["O", 0.6216, 0.6494, 0.4662], ["O", 0.7346, 0.3769, 0.5349], ["Al", 0.2978, 0.2644, 0.8708], ["Al", 0.7987, 0.7243, 0.8718], ["Al", 0.3013, 0.2368, 0.7229], ["Al", 0.1441, 0.2209, 0.7965], ["Al", 0.6263, 0.6137, 0.9387], ["O", 0.8889, 0.0495, 0.9022], ["O", 0.5129, 0.5361, 0.9243], ["O", 0.8389, 0.5934, 0.6167], ["O", 0.6502, 0.1143, 0.7227], ["Al", 0.5984, 0.6873, 0.5896], ["O", 0.4069, 0.3579, 0.8665], ["O", 0.3291, 0.5524, 0.879], ["O", 0.0711, 0.7175, 0.957], ["Al", 0.8615, 0.9723, 0.8605], ["O", 0.6354, 0.3262, 0.7507], ["Al", 0.8295, 0.9231, 0.5054], ["Al", 0.8623, 0.7322, 0.6045], ["O", 0.1393, 0.1427, 0.4821], ["O", 0.1881, 0.947, 0.8115], ["Al", 0.3221, 0.287, 0.5782], ["O", 0.0453, 0.9332, 0.939], ["Al", 0.0488, 0.6563, 0.8486], ["O", 0.9446, 0.6928, 0.5624], ["Al", 0.6005, 0.8696, 0.9296], ["Al", 0.713, 0.2696, 0.6189], ["Al", 0.5632, 0.1996, 0.7511], ["Ba", 0.4098, 0.9552, 0.7702], ["O", 0.721, 0.9679, 0.4771], ["O", 0.8818, 0.8661, 0.9816], ["O", 0.3556, 0.2757, 0.6276], ["O", 0.742, 0.6, 0.5298], ["Ba", 0.6294, 0.5014, 0.6998], ["O", 0.3011, 0.3716, 0.7014], ["O", 0.7554, 0.0156, 0.8287], ["Al", 0.3464, 0.9191, 0.9436], ["O", 0.5217, 0.6008, 0.8395], ["O", 0.5868, 0.9064, 0.5411], ["Ba", 0.4537, 0.0774, 0.6478], ["Ba", 0.2946, 0.7544, 0.8485], ["O", 0.0909, 0.5575, 0.8858], ["O", 0.3864, 0.8772, 0.9922], ["O", 0.2022, 0.526, 0.4882], ["Al", 0.7369, 0.1494, 0.6824], ["Al", 0.5138, 0.2756, 0.8909], ["Al", 0.7548, 0.3386, 0.7786], ["O", 0.2031, 0.2983, 0.758], ["Al", 0.597, 0.8267, 0.6643], ["O", 0.7191, 0.7082, 0.8275], ["O", 0.8232, 0.4094, 0.8891], ["Al", 0.1211, 0.6209, 0.5125], ["O", 0.8234, 0.2556, 0.6674], ["Al", 0.2062, 0.4332, 0.5282], ["Al", 0.6011, 0.6038, 0.5164], ["O", 0.5903, 0.3127, 0.5884], ["O", 0.1324, 0.8924, 0.593], ["Ba", 0.1175, 0.1196, 0.5634], ["O", 0.7387, 0.8821, 0.7563], ["O", 0.6903, 0.7392, 0.6885], ["O", 0.9434, 0.232, 0.5357], ["O", 0.3528, 0.5984, 0.7813], ["Al", 0.7253, 0.3877, 0.8533], ["Al", 0.8934, 0.9309, 0.9328], ["O", 0.0349, 0.0127, 0.6657], ["O", 0.5247, 0.2984, 0.9424], ["O", 0.5745, 0.7433, 0.9596], ["O", 0.5888, 0.6501, 0.7542], ["O", 0.9023, 0.4846, 0.552], ["O", 0.153, 0.5459, 0.7352], ["O", 0.7396, 0.1806, 0.5025], ["Al", 0.6857, 0.9748, 0.7199], ["Al", 0.6341, 0.0248, 0.5128], ["Al", 0.8172, 0.5108, 0.9247], ["Al", 0.6801, 0.9118, 0.5823], ["Al", 0.2225, 0.6377, 0.7665], ["Al", 0.4805, 0.6467, 0.7882], ["O", 0.7447, 0.6308, 0.9065], ["O", 0.5898, 0.1161, 0.5516], ["O", 0.8305, 0.7801, 0.4943], ["O", 0.1927, 0.7491, 0.5176], ["O", 0.5078, 0.5029, 0.4979], ["Al", 0.9556, 0.1913, 0.7672], ["O", 0.4772, 0.9539, 0.9221], ["Al", 0.118, 0.818, 0.9213], ["O", 0.064, 0.6227, 0.6279], ["Al", 0.7536, 0.4911, 0.5693], ["Al", 0.4602, 0.0597, 0.8838], ["O", 0.5257, 0.2749, 0.5102], ["O", 0.1921, 0.3267, 0.562]]}, "definitions": "The barrier for holes is the channel's valence edge less the insulator's, and that for electrons is the insulator's conduction edge less the channel's. By our own rule, the glass's valence edge passes over one filled level for every 20 anions, which in oxides usually puts it 0.2 to 0.7 eV under the highest, and with nitrogen can put it further. Its conduction edge passes over up to as many empty levels that are spread over fewer than ten atoms.", "run_times": ["r²SCAN and HSE06 on the channel's crystal in our DFT code (8 atoms): 64 s on 16 vCPUs (AMD EPYC).", "melt, quench and vibrations of the glass with PET-MAD, 6 runs (120 atoms): 1,122 to 2,583 s each on 4 vCPUs (AMD EPYC, Intel Xeon).", "r²SCAN relaxation of the glass in our DFT code, 6 runs (120 atoms): 113 to 193 s each on 16 vCPUs (AMD EPYC, Intel Xeon).", "levels of the glass in our DFT code, once with HSE06 and twice with dielectric-dependent PBE0, 6 runs (120 atoms): 149 to 321 s each on 16 vCPUs (AMD EPYC, Intel Xeon).", "melt and quench of the insulator on the channel with PET-MAD, 10 runs (279 atoms): 726 to 1,341 s each on 16 vCPUs (AMD EPYC, Intel Xeon).", "r²SCAN relaxation of the stack in our DFT code, 10 runs (279 atoms): 305 to 734 s each on 16 vCPUs (AMD EPYC, Intel Xeon)."]}